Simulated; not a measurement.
{"step": "Al(CH3)2Cl* → Al(CH3)Cl* + CH3*", "covered_by": "(MeCp)*, 5 in the cell, or 2.5 a nm²", "abbreviations": {"MeCp": "methylcyclopentadienyl, C6H7"}, "face": "Al₃Sc(111)", "about": "Part of a network of reactions for the thermal atomic layer deposition of Al3Sc on itself. The slab was cut from the crystal at rev-vdW-DF2's lattice (a = 4.094 Å), and is 7.3 Å thick, with its lowest 50% of atoms held and Al and Sc outermost. In rev-vdW-DF2 it had the lowest surface energy of 9 endings of 5 low-index faces that aren't polar, each in its smallest cell, at chemical potentials midway between those of the film's equilibria with its two neighbouring solids. In rev-vdW-DF2's tests of this slab with Cl, CO and an adatom, a finer k-mesh than the energies' moved an energy of adsorption by up to 0.03 eV (2.3%), a wider cell (where the site was the same) by 0.04 eV (2.8%), and more held layers by 0.11 eV (7.6%), where the percentages are of those energies' mean size.", "method": "Plane-wave PAW DFT in our DFT code. rev-vdW-DF2 made the structures and vibrations, from starts that learned potentials proposed, and r²SCAN+rVV10, optB88-vdW and RPBE are single points on those structures. optB88-vdW is close kin to rev-vdW-DF2, so their agreement shows little. RPBE has no dispersion, so it binds large fragments too weakly, to the slab and to each other. A star marks what is adsorbed. Energies are electronic, with no zero-point energy unless they say so. PET-MAD ran with D3 dispersion. The slab is Al84Sc28, with its lowest 56 atoms held, in a cell of 2.03 nm² by 25 Å, with a dipole correction. Its k-mesh is 2×2 shifted for structures and 2×2 shifted for energies, which are extrapolated from a Gaussian smearing of 0.2 eV. Each energy had a search for lower electronic states. rev-vdW-DF2's also tested for a magnet, and the other methods have spin only where it found one. In a bond or a structure the slab's atoms are marked (s) and the layer's (l), and z is from the slab's highest atom under the layer alone. Atoms count as bonded within 1.22 times the sum of their covalent radii plus 0.1 Å, and hollows of different stacking aren't told apart. Wavenumbers are with the slab held still, so by the reduced mass the stretch of a bond to one of its atoms is too low, by up to about half where that atom is much the lighter. The layer is held still too, so the stretch of a heavy atom's bond to one of its light atoms can be several times too low. The layer's copies are spectators, and whatever the equation names is added to them. Every structure has that same count, which stay whole on the slab but are arranged anew, and its energy is taken against the layer alone, as its own search arranged it, which needn't be the lowest way. What is added can squeeze the spectators into the rest of a small cell, which can cost more than on a wide face at this coverage. Only a metal atom that is added, bare or in a complex, may bond to spectators, and not if one of its ligands is their like. Any other bond to one counts as another species, and so as another step. Whether such a layer would form, or last at a process's temperature, isn't tested here. Each reactant and product is at its lowest found, in a cell of its own with the whole layer. But Al(CH3)2Cl* was sought by landing the free molecule, so a lower form may lie behind a barrier. A path may pass through such a form, and the values still count from the given one.", "the_layer_alone_in_rev-vdW-DF2": {"copies_by_their_bonds": {"C to 1 Sc (×5)": 5}, "it_rebuilds_the_face": "It moves atoms of the slab by up to about 1.3 Å."}, "search": "The learned potential PET-MAD began 18 scans and 40 guesses with the bonds half made, tried tops in 64 further arrangements of the spectators, and refined the lowest. DFT tried 2 of its lowest paths, and a lower one may exist. Moves between sites, of the spectators too, are taken to be faster than the step.", "known_errors": ["Against 15 barriers of small molecules on Ru, Rh, Ir and NiAl, derived from measurements (three are those of functionals that match molecular beams, one of them RPBE), the mean absolute error was 0.41 eV (46% of the mean size) in rev-vdW-DF2, 0.50 (55%) in r²SCAN+rVV10, 0.35 (39%) in optB88-vdW and 0.16 (18%) in RPBE. On average rev-vdW-DF2 put the 7 from the gas 0.56 eV (77%) too low, the 5 splittings on the surface 0.29 eV (31%) too low and the 3 recombinations 0.28 eV (22%) too high. In rev-vdW-DF2, 29 differences between them of over 0.2 eV (0.87 on average) were 58% off, and 86% had the right sign. So rev-vdW-DF2 missed our pass mark (0.2 eV and 25%, with differences under 50% off and 85% right in sign). RPBE met it. Trends between faces are barely tested. No measured case had a halogen, a precursor or a large ligand, or was on Mo or a silicide.", "In all 26 whole reactions that were checked against tabulated enthalpies (of metal halides, carbonyls and RuO₄), all four methods put the way from the gaseous precursor to the film too far uphill, by a mean 1.6 to 1.9 eV a molecule (47% to 57% of the mean size). Their spread doesn't show this error, and how it's shared among the steps is unknown.", "That check is of clean faces. Among spectators only two values were checked, water's binding among O on Ru and CO's barrier to burning among O on Rh (with 0.44 of a layer, against the measured 0.5), and the mean absolute error was 0.18 eV (20% of the mean size) in rev-vdW-DF2, 0.33 (37%) in r²SCAN+rVV10, 0.18 (21%) in optB88-vdW and 0.27 (30%) in RPBE. These are too few for a pass.", "A lower arrangement may exist. A fragment that is no step's reactant has seldom had such a start.", "Of 161 random states and tops on covered faces, a search twice as long from another seed found one lower by over 0.1 eV for 29 (18%), by 1.12 eV at most, and only a higher one for 25. It found one for 1 of the 2 that had none.", "In 14 random cases with no spin in the narrower cells, VASP's r²SCAN+rVV10 gave the saddles' heights over their two ends within 0.008 eV of this program's on average (1.0% of their mean size), and 0.04 eV at worst."], "outcome": "The top is a saddle that was converged on DFT's forces, with a negative curvature along its mode. DFT relaxations from its two sides gave the structures before and after it. Those could stop at 0.05 eV/Å, so either may be a shelf and no true minimum.", "top_above_the_reactants_eV": {"covered": {"rev-vdW-DF2": 0.59, "r²SCAN+rVV10": 0.6, "optB88-vdW": 0.62, "RPBE": 0.62, "range": "0.03 eV, 5% of their mean size (0.03 eV without RPBE)"}, "clean": {"rev-vdW-DF2": 0.44, "r²SCAN+rVV10": 0.39, "optB88-vdW": 0.5, "RPBE": 0.58}}, "top_above_the_free_molecule_eV": {"covered": {"rev-vdW-DF2": -0.33, "r²SCAN+rVV10": -0.45, "optB88-vdW": -0.39, "RPBE": 1.3, "range": "1.75 eV, 283% of their mean size (0.12 eV without RPBE)", "signs": "differ, but only by RPBE's"}, "clean": {"rev-vdW-DF2": -0.99, "r²SCAN+rVV10": -1.11, "optB88-vdW": -0.98, "RPBE": -0.01}}, "rise_of_the_top_from_the_clean_face_eV": {"rev-vdW-DF2": 0.65, "r²SCAN+rVV10": 0.66, "optB88-vdW": 0.6, "RPBE": 1.31, "range": "0.71 eV, 88% of their mean size (0.06 eV without RPBE)", "signs": "agree"}, "rates": {"about": "By transition-state theory, at kT/h over the highest in free energy of the top and the two sides, with no tunnelling, diffusion or count of equivalent paths. Where two fragments meet, a constant is per site, and is to be multiplied by both coverages. The adsorbate's atoms vibrate harmonically on a rigid slab, with imaginary modes and those under 50 cm⁻¹ raised to that, which understates the entropy of what is loosely bound. They leave out the layer's own vibrations and the entropy of its arrangements. The products apart have no energy here, so no rise to them is counted.", "°C": [200, 300, 400], "forward": {"rev-vdW-DF2_zero_point_change_to_the_top_eV": -0.03, "rev-vdW-DF2_prefactor_over_the_top_at_300_°C_per_s": "1.8e+12", "log10_rate_constant_per_s": {"rev-vdW-DF2": [6.3, 7.3, 8.1], "r²SCAN+rVV10": [6.2, 7.3, 8.0], "optB88-vdW": [6.0, 7.1, 7.9], "RPBE": [6.0, 7.1, 7.9], "range": [0.3, 0.2, 0.2], "range_without_RPBE": [0.3, 0.2, 0.2]}}, "from_the_gas": {"about": "Of an ideal gas that is trapped at every collision, and then either leaves or takes this step, on 15 sites a nm². It assumes a free way to where the path begins, which may be a ready hole in the layer, so the real chance may be orders of magnitude lower.", "collisions_per_site_and_s_at_10_Pa": [8400.0, 7600.0, 7000.0], "log10_chance_per_collision_if_the_way_in_is_free": {"rev-vdW-DF2": [-3.3, -3.8, -4.1], "r²SCAN+rVV10": [-2.0, -2.7, -3.2], "optB88-vdW": [-2.7, -3.3, -3.6], "RPBE": [-20.6, -18.1, -16.2], "range": [18.6, 15.4, 13.0], "range_without_RPBE": [1.3, 1.1, 0.9]}}}, "in_rev-vdW-DF2": {"apart": {"Al(CH3)2Cl*": "Al to 2 Al and 1 Sc; Cl to 1 Sc", "CH3*": "C to 1 Al and 1 Sc; H to 1 Sc"}, "along_the_path": {"before": {"eV_against_the_top_on_the_structures_mesh": -0.58, "parting_Al1–C2_Å": 2.0, "bonded": "Al to 2 Al and 1 Sc; Cl to 1 Sc"}, "top": {"eV_against_the_top_on_the_structures_mesh": 0.0, "parting_Al1–C2_Å": 2.4, "bonded": "Al to 2 Al and 1 Sc; C to 1 Al; Cl to 1 Sc"}, "after": {"eV_against_the_top_on_the_structures_mesh": -0.37, "parting_Al1–C2_Å": 3.15, "bonded": "Al to 2 Al and 1 Sc; C to 1 Al and 1 Sc; H to 1 Sc; Cl to 1 Sc"}}, "at_the_top": {"bonds_to_the_slab_Å": {"Al1–Al(s)": [2.69, 2.73], "Al1–Sc(s)": [3.02], "C2–Al(s)": [2.23], "Cl10–Sc(s)": [2.62]}, "own_bonds_Å": {"Al1–C2": 2.4, "Al1–C6": 1.99, "Al1–Cl10": 2.31}, "bader_charge_e": -1.08, "bader_charges_e": {"Al1": 1.24, "C2": -0.77, "C6": -0.69, "Cl10": -0.83}, "work_function_eV": {"the_layer_alone": 3.78, "with_it": 3.79}, "wavenumbers_cm-1": "182i 89 96 116 151 166 179 197 220 236 266 297 323 561 578 600 656 693 1179 1184 1349 1397 1407 1413 2804 2909 2924 2987 3029 3031", "to_the_nearest_spectators_Å": ["Cl10–H(l) 2.67", "Cl10–H(l) 2.72", "Al1–H(l) 2.81"], "structure_Å": "Al1 0.00 0.00 1.09; C2 -1.66 -1.73 1.10; H3 -2.74 -1.90 0.92; H4 -1.71 -1.12 2.02; H5 -1.22 -2.69 1.40; C6 -0.20 0.54 2.99; H7 0.13 -0.32 3.59; H8 0.48 1.37 3.22; H9 -1.21 0.82 3.32; Cl10 2.23 -0.58 1.35; Sc(s) 1.84 -0.51 -1.25; Al(s) -0.40 1.40 -1.17; Al(s) -0.88 -1.54 -0.99; H(l) 4.25 -2.30 1.08; H(l) 1.09 -3.05 1.38; H(l) -1.04 2.48 1.87"}}, "notes": ["Some of the clean face's values are from a cell of another width.", "In RPBE the reactant lies above the free molecule at this structure, so barriers and rates from that state mean little there."], "doubts": ["The barrier to getting through the layer from the gas has no estimate here, and may be what limits this step.", "Some of these results are doubtful; see the notes after them."], "notes_on_the_results": {"doubts": ["Al(CH3)2Cl*, with the layer, moves an atom of the slab by about 1.41 Å, so it doesn't simply lie on the face as that was cut.", "In rev-vdW-DF2 2 of 5 starts of Al(CH3)2Cl* on the clean face didn't stay as they were. The lowest of those became Al(CH3)2* + Cl*, 0.12 eV below the given state, which may be short-lived.", "CH3*, with the layer, moves an atom of the slab by about 1.38 Å, so it doesn't simply lie on the face as that was cut.", "The top, with the layer, moves an atom of the slab by about 1.41 Å, so it doesn't simply lie on the face as that was cut."]}, "run_times": ["a search for a fragment's layers with the learned potential PET-MAD (229 atoms): 9,139 s on 16 vCPUs (AMD EPYC).", "anneals by molecular dynamics, and relaxations with a learned potential, and not DFT (177 atoms): 82 s on one shared H100.", "relaxations with a learned potential, and not DFT (177 atoms): 2 s on one shared H100.", "rev-vdW-DF2 relaxation of a slab in our DFT code, 5 runs (177 atoms): 425 to 696 s each on 16 vCPUs (AMD EPYC, Intel Xeon).", "rev-vdW-DF2 single point on a slab in our DFT code, with a search for lower electronic states, 4 runs (177 to 187 atoms): 137 to 257 s each on 16 vCPUs (AMD EPYC, Intel Xeon).", "a search for a fragment's poses with the learned potential PET-MAD (122 atoms): 1,122 s on 16 vCPUs (AMD EPYC).", "a search for a step's saddles with the learned potential PET-MAD, 2 runs (122 to 187 atoms): 1,119 to 2,524 s each on 16 vCPUs (AMD EPYC, Intel Xeon).", "a search for a fragment's poses among spectators with the learned potential PET-MAD (187 atoms): 5,010 s on 16 vCPUs (AMD EPYC).", "rev-vdW-DF2 search for a saddle and its ends in our DFT code, with the learned potential PET-MAD choosing the steps (187 atoms): 1,020 s on 16 vCPUs (AMD EPYC).", "r²SCAN+rVV10 single point on a slab in our DFT code, with a search for lower electronic states, 2 runs (177 to 187 atoms): 120 to 215 s each on 16 vCPUs (AMD EPYC, Intel Xeon).", "optB88-vdW single point on a slab in our DFT code, with a search for lower electronic states, 2 runs (177 to 187 atoms): 42 to 104 s each on 16 vCPUs (AMD EPYC, Intel Xeon).", "RPBE single point on a slab in our DFT code, with a search for lower electronic states, 2 runs (177 to 187 atoms): 36 to 71 s each on 16 vCPUs (AMD EPYC, Intel Xeon).", "rev-vdW-DF2 force constants of an adsorbate by finite differences in our DFT code, 2 runs (187 atoms): 1,438 to 1,999 s each on 16 vCPUs (Intel Xeon)."]}